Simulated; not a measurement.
{"formula": "Y4W2Al3C3", "space_group": "C2/c", "property": "plasma frequency and Fermi velocity", "method": {"name": "r²SCAN", "program": "The DFT code and BoltzTraP2 26.3.1", "known_error": "In our tests on 28 metals, its plasma frequencies missed the measured ones by 13% in the median and were mostly too high, most of all in the magnets Fe and FeSn, at 1.7 and 2.6 times the measured."}, "notes": ["BoltzTraP2 interpolated the bands from 985 irreducible k-points. The sums over the Fermi surface are at 300 K, without spin–orbit coupling. The plasma frequency is Drude's, unscreened. All electrons are taken to have one mean free path λ, which isn't calculated. Correlations that make electrons heavier are left out."], "values": {"plasma_frequency_eV": 2.87, "rms_fermi_velocity_1e5_m_per_s": 3.57, "resistivity_times_mean_free_path_1e-16_ohm_m2": 22.5, "lowest_plasma_frequency_eV": 1.7, "highest_plasma_frequency_eV": 3.45, "resistivity_times_mean_free_path_along_best_axis_1e-16_ohm_m2": 16.2, "resistivity_times_mean_free_path_along_worst_axis_1e-16_ohm_m2": 52.1}, "structure": {"cell": {"a": 10.202, "b": 5.982, "c": 14.336, "beta": 104.61}, "sites": [["Y", "8f", 0.1183, 0.0705, 0.1016], ["Y", "8f", 0.2078, 0.0915, 0.3982], ["W", "8f", 0.0641, 0.4111, 0.9287], ["Al", "4e", 0, 0.8289, 0.25], ["Al", "8f", 0.1246, 0.4582, 0.2463], ["C", "4c", 0.25, 0.25, 0], ["C", "8f", 0.0737, 0.2787, 0.4999]], "relaxed_in": "r²SCAN", "starting_structure": "a calculated one from the Open Quantum Materials Database"}, "ground_state": {"method": "r²SCAN", "program": "dft", "energy_above_hull_meV_per_atom": 74, "magnetic_order": "none"}, "notes_on_the_results": {"notes": ["The plasma frequency is 3.45 eV at 5° from a, 3.16 along b and 1.70 at 5° from the normal to the ab plane, with a root mean square of 2.87. On their own k-mesh, these sums have 0.44 states per eV and atom at the Fermi level.", "The resistivity times λ is 16.2 × 10⁻¹⁶ Ω m² at 5° from a, 19.0 along b and 52.1 at 5° from the normal to the ab plane, with a harmonic mean of 22.5."]}, "run_times": {"this_property": ["r²SCAN single point with band energies, 7 runs (24 atoms, 120 k-points): from 18 s (bands at 57 k-points) to 1.7 min (bands at 985 k-points) on 16 vCPUs, summing to 7.0 min.", "BoltzTraP2, band interpolation and Boltzmann transport, 4 runs (24 atoms, 7 bands): from 2 s (138 irreducible k-points) to 6 s (985 irreducible k-points) on 4 vCPUs (AMD EPYC), summing to 15 s.", "Together these used 1.9 vCPU-hours."]}}